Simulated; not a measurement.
{"formula": "BaY2Si2O7F2", "space_group": "P-1", "property": "lattice thermal conductivity", "of": {"temperature_K": 300}, "method": {"name": "the phonons' Boltzmann equation with three-phonon, four-phonon and isotope scattering, and wave-like tunnelling between branches, on forces from r²SCAN", "program": "The DFT code, phono3py 4.13 and FourPhonon 1.3, with our own scripts for the force constants", "known_error": "In our test of r²SCAN near 300 K on 44 crystals that are bonded in three dimensions, it lay typically 13% above single crystals' measured values and 50% above polycrystals', and one in ten was off by a factor of 2."}, "notes": ["The conductivity is a mean over directions, for the perfect lattice as it is at 0 K, whether or not that survives to this temperature.", "The force constants were fitted to the forces in 142 randomly displaced supercells, with Born charges found by perturbation theory with r²SCAN.", "The strongest bonds set the cubic forces' share, which says little of a loosely held atom.", "The carriers' medians are weighted by the heat that each mode carries, and that of the free path needn't be the product of the other two. These medians follow whichever modes still carry the heat, so more scattering can raise them.", "Branches are counted from the lowest at each wavevector.", "The phonons' mesh has 189 wavevectors, and a listed mode's share of the heat is that of all its equivalent wavevectors together. The modes nearest Γ also stand for the longer waves that the mesh misses, so their shares, and those of the lowest frequencies, depend on the mesh.", "Tunnelling between branches is in the conductivity, and is left out of the shares of the heat and of the medians.", "The grains' walls are taken to scatter every phonon. The values by axis within one grain have the bulk crystal's tunnelling.", "An element's sites are numbered in the order in which the structure lists them.", "Wavevectors q are in the reciprocal axes of the conventional cell.", "The remaining notes are on the crystal's structure and ground state.", "The gap in r²SCAN is typically 20 to 30% too narrow, by our tests."], "structure": {"cell": {"a": 5.168, "b": 6.842, "c": 11.744, "alpha": 92.96, "beta": 102.14, "gamma": 111.48}, "sites": [["Ba", "2i", 0.094, 0.3803, 0.2497], ["Y", "2i", 0.1729, 0.2017, 0.624], ["Y", "2i", 0.3166, 0.1948, 0.9559], ["Si", "2i", 0.2722, 0.9321, 0.218], ["Si", "2i", 0.372, 0.7516, 0.5656], ["O", "2i", 0.0215, 0.2737, 0.7909], ["O", "2i", 0.1272, 0.8534, 0.5558], ["O", "2i", 0.1722, 0.0587, 0.1168], ["O", "2i", 0.2942, 0.554, 0.6399], ["O", "2i", 0.3171, 0.0689, 0.3476], ["O", "2i", 0.4253, 0.7027, 0.4395], ["O", "2i", 0.448, 0.1183, 0.7846], ["F", "2i", 0.2862, 0.8261, 0.9457], ["F", "2i", 0.346, 0.4817, 0.0705]], "relaxed_in": "r²SCAN", "starting_structure": "a measured one from the Crystallography Open Database"}, "values": {"conductivity_W_per_m_K": 3.0, "conductivity_by_axis_W_per_m_K": {"a": 2.9, "b": 3.4, "c": 3.1}, "principal_conductivities_W_per_m_K": [2.5, 3.0, 3.5], "isotopically_pure_conductivity_W_per_m_K": 3.0, "conductivity_in_100_nm_grains_W_per_m_K": 2.2, "conductivity_by_axis_within_one_100_nm_grain_W_per_m_K": {"a": 2.2, "b": 2.5, "c": 2.3}, "frequency_below_which_heat_is_carried_in_100_nm_grains_cm-1": {"50%": 61, "90%": 241}, "percent_of_heat_by_the_lowest_three_branches_in_100_nm_grains": 60, "lattice_thermal_diffusivity_mm2_per_s": 1.3, "isochoric_heat_capacity_MJ_per_m3_K": 2.27, "heat_carriers": {"median_free_path_nm": 35, "median_speed_km_per_s": 3.1, "median_lifetime_ps": 11, "percent_of_heat_capacity_that_carries_half_the_heat": 0.5}, "frequency_below_which_heat_is_carried_cm-1": {"50%": 53, "90%": 182}, "percent_of_heat_by_frequency_cm-1": {"0 to 50": 48, "50 to 100": 31, "100 to 150": 8, "150 to 200": 3, "200 to 250": 2, "250 to 300": 2, "300 to 350": 1, "over 350": 4}, "percent_of_heat_by_branch": {"1": 28, "2": 28, "3": 15, "4": 4, "5": 3, "6": 2, "7 to 84": 21}, "modes_that_carry_the_most_heat": [{"branch": 3, "at": "q = (0, 1/7, 0)", "equivalent_wavevectors": 2, "frequency_cm-1": 46, "speed_km_per_s": 6.0, "lifetime_ps": 14, "percent_of_heat": 3.5}, {"branch": 3, "at": "q = (1/9, −1/7, 0)", "equivalent_wavevectors": 2, "frequency_cm-1": 55, "speed_km_per_s": 5.7, "lifetime_ps": 14, "percent_of_heat": 3.4}, {"branch": 2, "at": "q = (0, 1/7, 0)", "equivalent_wavevectors": 2, "frequency_cm-1": 26, "speed_km_per_s": 3.4, "lifetime_ps": 40, "percent_of_heat": 3.1}, {"branch": 1, "at": "q = (0, 0, 1/3)", "equivalent_wavevectors": 2, "frequency_cm-1": 33, "speed_km_per_s": 3.3, "lifetime_ps": 27, "percent_of_heat": 3.0}, {"branch": 2, "at": "q = (1/9, −1/7, 0)", "equivalent_wavevectors": 2, "frequency_cm-1": 32, "speed_km_per_s": 3.7, "lifetime_ps": 29, "percent_of_heat": 2.9}, {"branch": 2, "at": "q = (1/9, 0, 0)", "equivalent_wavevectors": 2, "frequency_cm-1": 30, "speed_km_per_s": 4.7, "lifetime_ps": 18, "percent_of_heat": 2.9}, {"branch": 1, "at": "q = (1/9, 0, 0)", "equivalent_wavevectors": 2, "frequency_cm-1": 25, "speed_km_per_s": 3.4, "lifetime_ps": 33, "percent_of_heat": 2.7}, {"branch": 2, "at": "q = (0, 0, 1/3)", "equivalent_wavevectors": 2, "frequency_cm-1": 40, "speed_km_per_s": 4.0, "lifetime_ps": 16, "percent_of_heat": 2.6}], "heat_capacity_weighted_anharmonic_linewidth_percent_of_frequency": 2.0, "cubic_forces_at_classical_thermal_displacements_percent_of_harmonic": 14, "four_phonon_percent_of_heat_carrying_phonons_scattering": 7, "tunnelling_percent_of_conductivity": 13}, "ground_state": {"method": "r²SCAN", "program": "dft", "energy_above_hull_meV_per_atom": 0, "magnetic_order": "none"}, "notes_on_the_results": {"notes": ["The direction of the lowest principal value lies 12° from the normal to b and c.", "The conductivity would be 7% higher without four-phonon scattering, and unchanged in the relaxation-time approximation.", "Our own correction for the longest sound waves, which phono3py's mesh samples poorly, gives 17% of the conductivity.", "Tunnelling isn't calculated again for the mean values without four-phonon scattering, with one isotope of each element and in grains, but is held at 0.40 W/(m K).", "By the fitted force constants, the lowest optical mode at Γ is 65 cm⁻¹, with 68% of its kinetic energy on Ba and 18% on F (13% on F2); and the lowest mode of the waves that double the cell, at q = (0, 0, 1/2), is 47 cm⁻¹, moving the atoms mostly along b, with 39% of its kinetic energy on Ba, 27% on Y (26% on Y1), 22% on O and 12% on Si.", "A separate calculation of its harmonic spectrum, by frozen waves, found no imaginary mode at its own wavevectors."]}, "run_times": {"this_property": ["Drawing of randomly displaced supercells: 5 s on 4 vCPUs (AMD EPYC).", "r²SCAN single point, 134 runs: from 8 s (84 atoms, 3 k-points) to 40 s (140 atoms, 6 k-points) on 16 vCPUs (AMD EPYC), summing to 36 min.", "r²SCAN single point, 12 runs (84 atoms, 2 k-points): 12 to 27 s each on 4 vCPUs (AMD EPYC), summing to 3.7 min.", "r²SCAN DFPT permittivity and Born charges with their ground state (28 atoms, 30 k-points, further k-points of its own for the field's response): 30 s on 16 vCPUs (AMD EPYC).", "phono3py and FourPhonon, phonon Boltzmann transport with three-phonon scattering and randomly sampled four-phonon processes, after a fit of force constants to given forces (28 atoms, 189 three-phonon q-points): 21 min on 32 vCPUs (AMD EPYC).", "Together these used 21 vCPU-hours."]}}